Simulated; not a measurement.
{"formula": "NpPd2Ge2", "space_group": "I4/mmm", "property": "a calculation that gave no result", "of": {"calculation": "harmonic phonons", "settings": {"functional": "r2SCAN", "listed": true, "wide": true}}, "method": {"name": "harmonic phonons, for the crystal as relaxed in r²SCAN", "program": "dft"}, "notes": ["The remaining notes are on the crystal's structure and ground state.", "A partly filled 5f shell has several states in r²SCAN, and a calculation can end in one that is up to 0.1 eV per atom above the lowest, with another gap and another ranking of the magnetic orders. In our tests, r²SCAN's volumes for metals with moments on uranium, plutonium or americium ran from 6% too small to 15% too large.", "The ground state's moments on neptunium are the spins alone, without the orbital moments that spin–orbit coupling brings. The real moments on neptunium, and their order, may be quite different, and in many such metals they vanish.", "DFT can miss strong correlation in the 5f bands of neptunium, so the real states at the Fermi level may be quite different.", "r²SCAN can give a metal moments that are too large, or that the real one lacks, and can choose the wrong order."], "caution": "The crystal's structure or ground state is in some doubt; see the notes after the results.", "structure": {"cell": {"a": 4.288, "c": 10.184}, "sites": [["Np", "2a", 0, 0, 0], ["Pd", "4d", 0, 0.5, 0.25], ["Ge", "4e", 0, 0, 0.3797]], "relaxed_in": "r²SCAN", "starting_structure": "a calculated one from the Materials Project"}, "ground_state": {"method": "r²SCAN", "program": "dft", "energy_above_hull_meV_per_atom": 0, "magnetic_order": "antiferromagnetic"}, "notes_on_the_results": {"notes": ["It was stopped before it finished.", "The remaining notes are on the crystal's structure and ground state.", "In its magnetic order, a distortion strains the crystal by up to 0.7% and shifts atoms by up to 0.01 Å, which is averaged out in the structure that is given."]}, "run_times": {"this_calculation": ["r²SCAN single point, 13 runs (10 atoms, 480 k-points, spin-polarised): 8.4 to 72 min each on 16 vCPUs (Intel Xeon), summing to 8.8 h.", "r²SCAN single point, 11 runs (spin-polarised): from 23 min (10 atoms, 480 k-points) to 63 min (20 atoms, 240 k-points) on 32 vCPUs (Intel Xeon), summing to 6.1 h.", "r²SCAN single point, with its SCF unconverged, 75 runs (spin-polarised): from 11 min (20 atoms, 240 k-points) to 2.6 h (40 atoms, 120 k-points) on 16 vCPUs, summing to 78 h.", "Together these used 1578 vCPU-hours."]}}